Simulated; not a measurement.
{"formula": "IrSiS", "space_group": "P2_1/c", "property": "point defect", "of": {"defect": "Cl on S's site"}, "method": {"name": "HSE06 supercell at one k-point, with the atoms held where r²SCAN left them after a search in PBEsol, and corrected for its size", "program": "VASP 6.6.1, with our DFT code for the band gap and the permittivities, and pydefect 0.10.1 for the correction"}, "notes": ["Charges from +1 to −1 were calculated, in a supercell of 72 atoms whose images lie 11.2 Å apart. There, at one mean-value k-point, away from Γ, VASP relaxed ten defect structures with PBEsol, and then, with r²SCAN, the best at each charge that the defect held. A relaxation stops, often at its first step in the second functional, once it is predicted to gain under 4 meV more in the first or 8 meV in the second, and that gain is counted. One that runs out of steps may have up to 50 meV left. The size correction (after Kumagai and Oba) uses a static permittivity of 15.9 to 17.2 by axis.", "Only the nearest neighbours are listed, so longer bonds may be left out.", "The remaining notes are on the crystal's structure and ground state.", "The gap in r²SCAN is typically 20 to 30% too narrow, by our tests."], "caution": "Some of these results are doubtful; see the notes after them.", "structure": {"cell": {"a": 5.861, "b": 5.896, "c": 5.954, "beta": 111.6}, "sites": [["Ir", "4e", 0.2283, 0.005, 0.2079], ["Si", "4e", 0.1606, 0.1304, 0.8164], ["S", "4e", 0.3392, 0.6126, 0.1355]], "relaxed_in": "r²SCAN", "starting_structure": "a guess, made by putting other elements into another crystal's structure, and relaxing or resizing it with learned potentials"}, "values": {"host_band_gap_eV": 1.81, "stable_charges": [1, 0], "further_charges_may_be_stable": true, "transition_levels": [{"charges": "+1/0", "above_valence_band_eV": null, "below_conduction_band_eV": null}]}, "ground_state": {"method": "r²SCAN", "program": "our DFT code", "energy_above_hull_meV_per_atom": 0, "magnetic_order": "none"}, "notes_on_the_results": {"notes": ["VASP then ran HSE06 on three of the defect's structures and on the perfect cell, with the atoms held. Those are the states that were stable in r²SCAN or might become so, and the hybrid hasn't tested any other charge. The valence-band top is the perfect cell's highest level, moved by r²SCAN's step from its k-point to the true top, and the gap of 1.8 eV is HSE06's by our DFT code. These values leave out spin–orbit coupling, which narrows the ground state's gap by 0.08 eV.", "A carrier is widely spread in the hybrid. In so small a cell its exchange with itself and the size correction then make its level too deep, so that isn't settled.", "A charge of −1 isn't counted, since its last carriers are probably the band's own, which only so small a cell holds near the defect.", "As the Fermi level rises through the gap, the defect's charge seems to go from +1 to 0, then −1. (+1/0) isn't settled, and came out 1.64 eV above the valence-band top and 0.17 eV below the conduction-band bottom. (0/−1) isn't settled, and came out 1.73 eV above the valence-band top and 0.08 eV below the conduction-band bottom.", "Counting from the valence-band top, the study from r²SCAN's energies, in the same gap, has (+1/0) shallow, about 0.035 eV from the conduction-band bottom by a hydrogen-like model.", "At a charge of +1, it has 1 Si at 2.38 Å and 3 Ir at 2.51 to 2.59 Å, where S had 1 Si at 2.27 Å and 3 Ir at 2.44 to 2.48 Å. At a charge of 0, with one unpaired electron and 36% of the atoms' spin on three Ir, it has 1 Si at 2.36 Å and 3 Ir at 2.51 to 2.66 Å, where S had 1 Si at 2.27 Å and 3 Ir at 2.44 to 2.48 Å. At a charge of −1, it has 1 Si at 2.32 Å and 2 Ir at 2.46 to 2.52 Å, where S had 1 Si at 2.27 Å and 3 Ir at 2.44 to 2.48 Å (of which 1 Ir is now 2.85 Å away), and lies 0.3 Å off the site.", "At a charge of 0 and −1 a carrier has a wide orbital, which in so small a cell gains up to 0.11 eV too much by exchange with itself, so it may be bound that much less.", "At a charge of −1 the extra electrons spread widely from each of the search's usual starting structures that settled in PBEsol, whose conduction band lies too low. So four distorted starting structures were relaxed again at a k-point where that band lies 0.29 eV higher. The lowest structure that kept those electrons localised gave no such state back at the usual k-point, with its atoms held. A DX centre isn't ruled out."], "on_the_method": {"known_error": "Twenty donors' levels were 0.13 eV from measured ones on average, but the eight deeper than 0.1 eV were 0.3 off and the worst 1.2."}}, "run_times": {"this_property": ["Our DFT code, r²SCAN single point (12 atoms, 48 k-points): 5 s on 4 vCPUs (AMD EPYC).", "Our DFT code, HSE06 single point with band energies (12 atoms, 80 k-points, bands at 7 k-points): 2.7 min on 16 vCPUs (Intel Xeon).", "Our DFT code, r²SCAN single point with band energies (12 atoms, 96 k-points, bands at 4 k-points): 16 s on 4 vCPUs (Intel Xeon).", "Our DFT code, r²SCAN DFPT Γ-point phonons, permittivity and Born charges with their ground state (12 atoms, 128 k-points, further k-points of its own for the field's response): 1.7 min on 16 vCPUs (AMD EPYC).", "pydefect, finite-size charge corrections, 13 runs: 2 to 3 s each on 4 vCPUs, summing to 29 s.", "Its runs, timed or not, include those on the perfect crystal, and the semilocal search for the defect's structures."]}}